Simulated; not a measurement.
{"fragment": "Ta(NH)F", "formula": "TaHNF", "face": "ε-TaN(10-11)", "about": "Part of a network of reactions for the thermal atomic layer deposition of TaN on itself. The slab was cut from the crystal at rev-vdW-DF2's lattice (a = 5.210, c = 2.913 Å), and is 9.2 Å thick, with its lowest 58% of atoms held and N outermost. In rev-vdW-DF2 it had the lowest surface energy of 12 endings with the film's own formula, of 4 low-index faces that aren't polar, each in its smallest cell. In rev-vdW-DF2's tests of this slab with Cl, CO and an adatom, a finer k-mesh than the energies' moved an energy of adsorption by up to 0.02 eV (0.7%), a wider cell (where the site was the same) by 0.006 eV (0.3%), and more held layers by 0.03 eV (1.1%), where the percentages are of those energies' mean size. Vibrations are taken on a rigid slab, so by the reduced mass the stretch of a bond to one of its N, other than H's, can be a quarter or more too low. The film is taken to be this form of the crystal, though it may grow in another, or be amorphous.", "method": "Plane-wave PAW DFT. rev-vdW-DF2 made the structures and vibrations, from starts that learned potentials proposed, and r²SCAN+rVV10, optB88-vdW and RPBE are single points on those structures. optB88-vdW is close kin to rev-vdW-DF2, so their agreement shows little, and RPBE has no dispersion, so it binds large fragments too weakly. A star marks what is adsorbed. Each fragment is alone in its cell on a clean face, where a film that grows is crowded and rough. Energies are electronic, with no zero-point energy unless they say so. The slab is Ta48N48, with its lowest 56 atoms held, in a cell of 1.12 nm² by 25 Å, with a dipole correction. Its k-mesh is 2×2 shifted for structures and 3×3 shifted for energies, which are extrapolated from a Gaussian smearing of 0.2 eV. Each energy had a search for lower electronic states. rev-vdW-DF2's also tested for a magnet, and the other methods have spin only where it found one. Free molecules and solids were relaxed in rev-vdW-DF2 too, in cells and meshes of their own, and each method has one cutoff for them and the slab. Atoms count as bonded within 1.22 times the sum of their covalent radii plus 0.1 Å, and hollows of different stacking aren't told apart. Wavenumbers are with the slab held still, so by the reduced mass the stretch of a bond to one of its atoms is too low, by up to about half where that atom is much the lighter.", "search": "The learned potential PET-MAD relaxed 112 starts, which were made by docking it at random sites. It then tried 64 changes to the lowest. Another learned potential relaxed 144 more starts. DFT relaxed 5 of the proposed structures.", "known_errors": ["Against 9 binding energies of H, O and small molecules on Ru, Rh and Ir, derived from measurements, the mean absolute error was 0.33 eV (29% of the mean size) in rev-vdW-DF2, 0.49 (43%) in r²SCAN+rVV10, 0.33 (29%) in optB88-vdW and 0.29 (25%) in RPBE. In rev-vdW-DF2, all of them were too strong. RPBE's error is mostly that of NH₃ and two alkanes, which it binds too weakly or not at all. In rev-vdW-DF2, 7 differences between them of over 0.2 eV (0.61 on average) were 25% off, and 100% had the right sign. So rev-vdW-DF2 missed our pass mark (0.2 eV and 25%, with differences under 50% off and 85% right in sign). Trends between faces are barely tested. No measured case had a halogen, a precursor or a large ligand, or was on Mo or a compound.", "In all 26 whole reactions that were checked against tabulated enthalpies (of metal halides, carbonyls and RuO₄), all four methods put the way from the gaseous precursor to the film too far uphill, by a mean 1.6 to 1.9 eV a molecule (47% to 57% of the mean size). Their spread doesn't show this error, and how it's shared among the steps is unknown.", "A random 75 early fragments were searched again, about three times as hard and from another seed. In rev-vdW-DF2 that found a state over 0.1 eV lower (3% of a mean formation energy) in 6 of them, by at most 0.8 eV. The larger ones among them had had about 50 to 65 starts on PET-MAD, where later ones have 112."], "first_starts_that_became_something_else_on_PET-MAD": {"Ta(NH)* + F*": 1}, "formation_energy_eV": {"reaction": "Ta(solid) + HF(g) + NH3(g) → Ta(NH)F* + 1.5 H2(g)", "rev-vdW-DF2": -3.28, "r²SCAN+rVV10": -3.46, "optB88-vdW": -3.51, "RPBE": -2.7, "range": "0.81 eV, 25% of their mean size (0.23 eV without RPBE)", "signs": "agree"}, "in_rev-vdW-DF2": {"bonded": "Ta to 1 N and 4 Ta; N to 2 Ta", "bonds_to_the_slab_Å": {"Ta1–N(s)": [2.06], "Ta1–Ta(s)": [2.79, 2.86, 3.24, 3.29], "N3–Ta(s)": [2.16, 2.31]}, "own_bonds_Å": {"Ta1–F2": 1.9, "Ta1–N3": 2.02, "N3–H4": 1.03}, "bader_charge_e": -0.27, "bader_charges_e": {"Ta1": 1.5, "F2": -0.68, "N3": -1.47, "H4": 0.38}, "work_function_eV": {"clean": 4.28, "with_it": 4.5}, "d_band_centre_of_the_bonded_atoms_when_clean_eV": 0.9, "largest_move_of_a_slab_atom_Å": 0.22, "wavenumbers_cm-1": "60 83 117 132 169 286 468 568 612 727 795 3332", "poses_and_their_eV_above_it_on_the_structures_mesh": [["Ta to 1 N and 4 Ta; N to 2 Ta", 0.0], ["Ta to 2 N and 4 Ta; N to 2 Ta", 0.09], ["Ta to 2 N and 4 Ta; N to 2 Ta", 0.24]], "structure_Å": "Ta1 0.00 0.00 1.29; F2 0.57 -0.27 3.09; N3 -1.38 1.43 0.92; H4 -2.05 1.79 1.61; Ta(s) 0.92 0.32 -1.33; Ta(s) -2.51 0.29 -0.74; Ta(s) -0.49 -2.18 -0.50; Ta(s) -0.39 2.76 -0.47; N(s) 1.27 -1.18 0.17"}, "run_times": ["a search for a fragment's poses with the learned potential PET-MAD (100 atoms): 440 s on 16 vCPUs (Intel Xeon).", "relaxations with a learned potential, and not DFT (100 atoms): 26 s on one shared H100.", "rev-vdW-DF2 relaxation of a slab, 6 runs (96 to 100 atoms): 72 to 431 s each on 16 vCPUs (AMD EPYC, Intel Xeon).", "rev-vdW-DF2 single point on a slab, with a search for lower electronic states, 4 runs (96 to 100 atoms): 51 to 1,969 s each on 16 vCPUs (AMD EPYC, Intel Xeon).", "r²SCAN+rVV10 single point on a slab, with a search for lower electronic states, 2 runs (96 to 100 atoms): 514 to 781 s each on 16 vCPUs (Intel Xeon).", "optB88-vdW single point on a slab, with a search for lower electronic states, 2 runs (96 to 100 atoms): 78 to 443 s each on 16 vCPUs (AMD EPYC, Intel Xeon).", "RPBE single point on a slab, with a search for lower electronic states, 2 runs (96 to 100 atoms): 96 to 153 s each on 16 vCPUs (AMD EPYC, Intel Xeon).", "rev-vdW-DF2 force constants of an adsorbate by finite differences in the DFT code (100 atoms): 768 s on 16 vCPUs (Intel Xeon)."]}